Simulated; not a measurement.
{"title": "Selective deposition: binding and first reactions of Hf(MeCp)₂Me₂ [dimethylbis(methylcyclopentadienyl)hafnium] on amorphous Ta₂O₅ with 4.7 OH per nm²", "notation": "A star marks what is bound to the surface. MeCp is methylcyclopentadienyl and Me is methyl.", "series": [{"series": "Selective deposition: Hf(MeCp)₂Me₂ [dimethylbis(methylcyclopentadienyl)hafnium] on each surface", "what_changes": "the surface"}, {"series": "Selective deposition: each precursor on amorphous Ta₂O₅ with 4.7 OH per nm²", "what_changes": "the precursor"}], "method": {"slab": "The slab was cut from a glass that the learned potential PET-MAD-S 1.6 quenched from the melt, and that r²SCAN+rVV10 relaxed to zero stress. Its lower part is held, and carries three split water molecules. That potential placed the water, and annealed the slab, and r²SCAN+rVV10 then chose among several forms. For this record DFT relaxed all but the 49 held atoms of the slab's 102 (Ta₂₄H₁₂O₆₆), in a periodic cell of 11.13 by 11.42 Å at 92° (1.27 nm²) that is 35 Å high.", "dft": "Plane-wave PAW DFT, with a cutoff of 540 eV (around which the plane waves fade out), the Γ point alone, Gaussian smearing of 0.01 eV and a dipole correction. Each gas is one molecule in a box, at the same cutoff. Structures were converged on r²SCAN+rVV10's own forces, to 0.03 eV/Å unless a doubt says otherwise, by our optimiser, in which a learned potential only chooses the next point. Each energy is then a single point with a search for lower electronic states, magnetic ones included. The values in HSE06-D3(BJ), optB88-vdW, rev-vdW-DF2 and ωB97M-V are such single points on r²SCAN+rVV10's structures, and not those methods' own minima or saddles.", "search_for_poses": "Poses of the whole molecule were proposed by the learned potential PET-MAD-S 1.6.0 and another learned potential, from 240 starts and by brief heating. DFT relaxed 6 of the lowest. The bound state is the lowest that stayed whole, of those and of the reactions' own starts, and a lower one may exist.", "search_for_reactions": "The sorts of reaction were chosen by rule, from the molecule's groups and the face's sites. Each was searched with the potential PET-MAD (PET-MAD-S 1.6, learned from r²SCAN without spin), with D3(BJ) added, from many docked starts at a few sites of each kind and from the lowest poses, by climbing from half-made bonds and by driving them. A second search with a learned potential proposed further paths. DFT followed the likeliest paths of the likeliest sorts, going by their tops and by how firmly their products are held. A product is its own path's, where one was joined, and a lower one may lie at another site. A saddle has a negative curvature in DFT, and was followed down on both sides. No barrier was searched for between the gas, the bound state and a path's own start. A lower path, or another reaction altogether, may exist.", "warnings": "The optimiser's points go through the program's interface for dynamics, which can warn of a trajectory's energy whenever the search jumps to an unrelated structure. A real change of electronic state at a given structure shows against its single point, and is then listed as a doubt.", "states": "All of these are r²SCAN+rVV10's, unless a key names another method. An atom's number is its place in the cell, and a bonded neighbour is any atom within about 1.3 times the sum of the covalent radii, which at a saddle can be a mere contact. Energies count from the surface before the step, with any arriving gas far away. An imaginary wavenumber is from DFT's curvature along a direction that the optimiser's model gave, so its size is a lower limit. A slab's gap and edges are those of the whole thin slab at its k-points, surface states and underside included, so they aren't the material's own. Where a molecule has no bound empty level, its LUMO is a state of its box. The dipole is the whole cell's, and is positive where its positive end is on top. Lists of vibrations hold the other atoms still, and so can give a smaller imaginary one. Positions are those of the molecule and the atoms that hold it, with the vacuum along +z."}, "known_errors": ["This method's transition states missed our check against measurements: r²SCAN+rVV10 put 18 of 19, mostly of small molecules on silicon and metals, lower against the gas than experiments do, and was off by 0.38 eV on average (76% of their mean size, or 3.7 decades in a rate at 250 °C), and rev-vdW-DF2 by 0.30 eV (59%). A second check judged r²SCAN+rVV10's mean errors by pass marks that we fixed beforehand. Its measurements are mostly of small molecules, and its desorptions mostly of weakly bound ones, near 200 K. The 55 free-energy barriers to desorption from metals were 22% off, mostly too high, which passes, but is no better than guessing one value for all (rev-vdW-DF2 was 30% off, mostly too low, and misses). Without Au and Ag r²SCAN+rVV10's error is 32%, which would miss. The 31 on bare oxides and graphite were 18% off, which passes (rev-vdW-DF2 was 29% off, and misses). The 20 prefactors of desorption were 1.5 decades off, mostly too high, which only just passes, but is no better than guessing one value for all. The 16 free-energy barriers to a first reaction on metals were 26% off, mostly too low, which misses (rev-vdW-DF2 was 26% off, mostly too low, and misses). The 14 free-energy barriers to a layer's decomposition on metals were 51% off, mostly too high, which misses, and is no better than guessing one value for all (rev-vdW-DF2 was 50% off, and misses). The worst was four times too high, in a perfect layer that left its fragments no free site, and 3 more layers gave no value. The 10 chances that a precursor reacts at a collision were 4.2 decades off, too high in 8, which misses, and is no better than guessing one value for all (rev-vdW-DF2 was 4.0 decades off, too high in 8, and misses). About half of those references are our estimates from the dose that saturates a face, whereas the calculation is for its best site. The 12 chances that H₂ or CH₄ reacts at a collision with a metal were 1.6 decades off, too high in 12, which passes (rev-vdW-DF2 was 1.0 decades off, too high in 10, and passes). The 43 full layers' densities were 27% off, which misses. On metals the outcome was right for 42 of 43 molecules that react on heating, and 18 of 27 that leave whole, which misses. Another 5 of its slowest cases hadn't ended. No rate was checked for a precursor of Mo, Ru or Hf, on a native oxide, or for any precursor on a layer.", "In r²SCAN+rVV10, 39 bound states moved by 0.02 eV on average (1% of the binding), and by 0.2 eV at most. The tops of 34 fastest reactions moved by 0.11 eV (11% of the barrier): four were lower by 0.1 to 0.5 eV, and three were higher, the worst by 0.8 and 1.2 eV. Once a slower reaction's top fell by 0.5 eV, which made it the fastest. Both searches share their potentials and their rules for sites, so they can miss the same path.", "Outside the rates, energies are electronic ones, extrapolated to no smearing, with no zero-point, thermal or entropy terms and no spin–orbit coupling. They hold for this slab and coverage, and the slab's size wasn't varied for this case.", "The face is one ideal slab, without steps, defects or impurities other than any that its description names, and it carries one such molecule in each cell.", "These are calculated steps on ideal slabs, and no forecast of whether or where a film grows, even where the methods agree. A rule that we built on such steps called 22 of 50 published cases of selective deposition rightly (44%), where always saying “no selectivity” gets 25.", "The Ta₂O₅ slab isn't in its lowest form. The values here count from the slab as it was prepared, unless they say otherwise."], "doubts": ["This is one patch of 1.3 nm² of one glass, whose sites differ from each other and from other patches'."], "binding": {"value": {"quantity": "adsorption energy, which is negative where it binds. With its sign turned it's the barrier to desorption, if none lies in the way of adsorption", "eV": {"r²SCAN+rVV10": -1.45, "HSE06-D3(BJ)": -1.69, "optB88-vdW": -1.59, "rev-vdW-DF2": -1.21, "ωB97M-V": -1.55}, "agreement": "The slab's 5 methods with dispersion agree on the sign, and span 0.48 eV, or 33% of r²SCAN+rVV10's value."}, "relaxed_poses_above_the_lowest_in_r²SCAN+rVV10_eV": "0.00, 0.03, 0.09, 0.09, 0.09, 0.49. These are the relaxations' own energies, before any search for a lower magnetic state.", "held_by": "1 bond between its C and the face's Ta", "shortest_distances_Å": {"its C to the face's Ta": 2.66}, "states": {"the surface alone": {"bonded_neighbours_Å": {"Ta60": "O50 1.83, O53 1.94, O78 1.96, O70 1.96, O69 1.98"}, "bader_charges_e": {"Ta60": 2.98}, "gap_eV": {"r²SCAN+rVV10": 3.77, "HSE06-D3(BJ)": 4.87}, "band_edges_from_the_vacuum_eV": {"r²SCAN+rVV10": {"highest_filled": -6.63, "lowest_empty": -2.87}, "HSE06-D3(BJ)": {"highest_filled": -7.41, "lowest_empty": -2.54}}, "dipole_e_Å": 0.37}, "the free molecule": {"bonded_neighbours_Å": {"Hf103": "12 C at 2.24 to 2.56", "C130": "H132 1.09, H133 1.10, H131 1.10, Hf103 2.24", "H132": "C130 1.09"}, "bader_charges_e": {"Hf103": 2.17, "C130": -0.46, "H132": -0.03}, "homo_lumo_gap_eV": {"r²SCAN+rVV10": 4.4, "HSE06-D3(BJ)": 5.24}}, "the bound molecule": {"bonded_neighbours_Å": {"Ta60": "O50 1.87, O78 1.94, O53 1.96, O69 1.97, O70 1.98, C130 2.66", "Hf103": "12 C at 2.24 to 2.56", "C130": "H133 1.09, H131 1.09, H132 1.09, Hf103 2.27, Ta60 2.66", "H132": "C130 1.09"}, "bader_charges_e": {"Ta60": 3.0, "Hf103": 2.18, "C130": -0.59, "H132": 0.02, "sum over the atoms from the gas": 0.14}, "gap_eV": {"r²SCAN+rVV10": 3.14, "HSE06-D3(BJ)": 3.96}, "dipole_e_Å": 0.53}}, "vibrations": {"method": "r²SCAN+rVV10, harmonic, with imaginary wavenumbers written as negative", "moving_atoms": "C14H20Hf", "zero_point_energy_less_the_reactants_eV": 0.07, "wavenumbers_per_cm": [3247, 3238, 3233, 3213, 3210, 3208, 3197, 3196, 3177, 3131, 3124, 3115, 3080, 3077, 3069, 3059, 3018, 3017, 3003, 2982, 1522, 1513, 1493, 1492, 1483, 1481, 1437, 1436, 1435, 1432, 1427, 1414, 1408, 1405, 1400, 1398, 1378, 1372, 1263, 1261, 1259, 1255, 1163, 1092, 1088, 1071, 1061, 1053, 1053, 1047, 1046, 991, 986, 966, 953, 950, 921, 903, 894, 874, 872, 870, 868, 842, 826, 809, 781, 715, 651, 644, 642, 637, 634, 624, 618, 510, 494, 460, 381, 362, 334, 329, 325, 304, 297, 275, 271, 251, 229, 216, 200, 167, 160, 148, 142, 125, 113, 84, 78, 60, 56, 47, 42, 38, 25]}, "positions_Å": "O50 4.19 -0.28 12.60; O53 1.64 0.88 13.72; Ta60 3.50 0.45 14.19; O69 5.11 0.87 15.23; O70 3.56 -1.34 15.04; O78 3.58 2.32 13.67; Hf103 1.44 1.28 18.57; C104 0.11 -0.72 19.23; C105 1.08 -1.24 18.35; C106 0.83 -1.92 17.04; C107 2.35 -1.06 18.96; C108 2.15 -0.45 20.23; C109 0.76 -0.23 20.39; H110 -0.96 -0.71 19.05; H111 0.08 -1.40 16.44; H112 0.47 -2.94 17.19; H113 1.74 -1.98 16.44; H114 3.29 -1.35 18.53; H115 2.92 -0.18 20.93; H116 0.28 0.22 21.25; C117 -0.80 2.25 19.01; C118 0.08 3.31 19.34; C119 0.26 3.94 20.69; C120 0.73 3.70 18.14; C121 0.25 2.91 17.09; C122 -0.69 1.99 17.62; H123 -1.45 1.74 19.71; H124 0.09 3.23 21.49; H125 -0.44 4.77 20.83; H126 1.27 4.35 20.80; H127 1.47 4.48 18.04; H128 0.56 2.98 16.06; H129 -1.22 1.23 17.07; C130 2.50 1.01 16.59; H131 2.73 2.00 16.20; H132 1.72 0.48 16.03; H133 3.36 0.40 16.84; C134 3.12 2.31 19.63; H135 3.34 3.29 19.19; H136 2.96 2.47 20.70; H137 4.02 1.69 19.54"}, "reactions": [{"sort": "exchange of its Me with the face's O–H", "equation": "O–H* + Hf(MeCp)₂Me₂ → O–Hf(MeCp)₂Me* + CH₄", "reacting_bonds": {"where_the_path's_search_began": "at an OH bonded to one Ta, with that group's own hydrogen", "bonds_to_form": ["H99–C134", "Hf103–O82"], "bonds_to_break": ["O82–H99", "Hf103–C134"]}, "outcome": "One saddle was found on the path.", "doubts": ["Some of these results are doubtful; see the notes after them."], "values": [{"quantity": "barrier, from the bound molecule to the highest saddle", "eV": {"r²SCAN+rVV10": 0.4, "HSE06-D3(BJ)": 0.46, "optB88-vdW": 0.4, "rev-vdW-DF2": 0.35, "ωB97M-V": 0.55}, "agreement": "The slab's 5 methods with dispersion span 0.20 eV, or 50% of r²SCAN+rVV10's value."}, {"quantity": "energy of the highest saddle, from the reactants apart", "eV": {"r²SCAN+rVV10": -1.05, "HSE06-D3(BJ)": -1.23, "optB88-vdW": -1.19, "rev-vdW-DF2": -0.87, "ωB97M-V": -1.0}, "agreement": "The slab's 5 methods with dispersion agree on the sign, and span 0.36 eV, or 34% of r²SCAN+rVV10's value."}, {"quantity": "reaction energy with all the products on the surface, from the reactants apart", "eV": {"r²SCAN+rVV10": -3.24, "HSE06-D3(BJ)": -3.47, "optB88-vdW": -3.41, "rev-vdW-DF2": -3.02, "ωB97M-V": -3.32}, "agreement": "The slab's 5 methods with dispersion agree on the sign, and span 0.45 eV, or 14% of r²SCAN+rVV10's value."}, {"quantity": "reaction energy with the by-product in the gas, from the reactants apart", "eV": {"r²SCAN+rVV10": -2.98, "HSE06-D3(BJ)": -3.19, "optB88-vdW": -3.09, "rev-vdW-DF2": -2.8, "ωB97M-V": -3.04}, "agreement": "The slab's 5 methods with dispersion agree on the sign, and span 0.39 eV, or 13% of r²SCAN+rVV10's value."}, {"quantity": "desorption energy of the by-product, which includes the surface's relaxation afterwards, with no barrier searched for", "eV": {"r²SCAN+rVV10": 0.25, "HSE06-D3(BJ)": 0.28, "optB88-vdW": 0.32, "rev-vdW-DF2": 0.22, "ωB97M-V": 0.27}, "agreement": "The slab's 5 methods with dispersion agree on the sign, and span 0.10 eV, or 40% of r²SCAN+rVV10's value."}], "notes": ["Where two minima follow each other on the path, the saddle between them wasn't located. They can differ in conformation or in bonding."], "states": [{"state": "the path's start", "is": "a minimum", "energy_eV": -1.16, "lengths_Å": {"H99–C134": 1.96, "Hf103–O82": 3.87, "O82–H99": 0.99, "Hf103–C134": 2.27}, "bonded_neighbours_Å": {"O82": "H99 0.99, Ta72 1.86", "H99": "O82 0.99", "Hf103": "12 C at 2.26 to 2.57", "C134": "H136 1.09, H135 1.09, H137 1.11, Hf103 2.27"}, "bader_charges_e": {"O82": -1.2, "H99": 0.63, "Hf103": 2.17, "C134": -0.54, "sum over the atoms from the gas": 0.06}, "gap_eV": {"r²SCAN+rVV10": 2.67, "HSE06-D3(BJ)": 3.42}, "dipole_e_Å": 0.15}, {"state": "the saddle", "is": "a saddle", "energy_eV": -1.05, "lengths_Å": {"H99–C134": 1.45, "Hf103–O82": 3.47, "O82–H99": 1.18, "Hf103–C134": 2.35}, "angles_deg": {"O82–H99–C134": 158, "Hf103–C134–H99": 80, "H99–O82–Hf103": 31, "C134–Hf103–O82": 48}, "imaginary_wavenumber_per_cm": 860, "bonded_neighbours_Å": {"O82": "H99 1.18, Ta72 1.81", "H99": "O82 1.18", "Hf103": "H137 2.21, 12 C at 2.26 to 2.58", "C134": "H135 1.09, H136 1.09, H137 1.11, Hf103 2.35"}, "bader_charges_e": {"O82": -1.15, "H99": 0.5, "Hf103": 2.17, "C134": -0.51}, "gap_eV": {"r²SCAN+rVV10": 3.14, "HSE06-D3(BJ)": 3.9}, "dipole_e_Å": 0.44, "other_bonds_since_the_reactants": "Hf103–H137 formed"}, {"state": "intermediate 1", "is": "a minimum", "energy_eV": -1.61, "lengths_Å": {"H99–C134": 1.11, "Hf103–O82": 3.76, "O82–H99": 2.06, "Hf103–C134": 2.59}, "bonded_neighbours_Å": {"O82": "Ta72 1.75", "H99": "C134 1.11, Hf103 2.28", "Hf103": "H137 2.24, H99 2.28, 12 C at 2.25 to 2.59", "C134": "H135 1.09, H136 1.09, H137 1.10, H99 1.11, Hf103 2.59"}, "bader_charges_e": {"O82": -1.08, "H99": 0.05, "Hf103": 2.16, "C134": -0.15}, "gap_eV": {"r²SCAN+rVV10": 3.51, "HSE06-D3(BJ)": 4.37}, "dipole_e_Å": 0.85, "other_bonds_since_the_reactants": "H99–Hf103 and Hf103–H137 formed"}, {"state": "the path's end", "is": "a minimum", "energy_eV": -3.24, "lengths_Å": {"H99–C134": 1.09, "Hf103–O82": 2.03, "O82–H99": 3.83, "Hf103–C134": 5.3}, "bonded_neighbours_Å": {"O82": "Ta72 1.82, Hf103 2.03", "H99": "C134 1.09", "Hf103": "O82 2.03, 11 C at 2.25 to 2.55", "C134": "H135 1.09, H137 1.09, H136 1.09, H99 1.09"}, "bader_charges_e": {"O82": -1.2, "H99": -0.01, "Hf103": 2.26, "C134": 0.0}, "gap_eV": {"r²SCAN+rVV10": 2.87, "HSE06-D3(BJ)": 3.62}, "dipole_e_Å": 0.4}, {"state": "the surface after the step", "is": "a minimum", "lengths_Å": {"Hf103–O82": 2.03}, "bonded_neighbours_Å": {"O82": "Ta72 1.82, Hf103 2.03", "Hf103": "O82 2.03, 11 C at 2.24 to 2.55"}, "bader_charges_e": {"O82": -1.19, "Hf103": 2.26}, "gap_eV": {"r²SCAN+rVV10": 2.88, "HSE06-D3(BJ)": 3.63}, "band_edges_from_the_vacuum_eV": {"r²SCAN+rVV10": {"highest_filled": -5.71, "lowest_empty": -2.83}, "HSE06-D3(BJ)": {"highest_filled": -6.15, "lowest_empty": -2.52}}, "dipole_e_Å": 0.39}, {"state": "the leaving gas", "is": "a molecule of CH₄", "lengths_Å": {"H99–C134": 1.09}, "bonded_neighbours_Å": {"H99": "C134 1.09", "C134": "H136 1.09, H99 1.09, H137 1.09, H135 1.09"}, "bader_charges_e": {"H99": -0.01, "C134": 0.02}, "homo_lumo_gap_eV": {"r²SCAN+rVV10": 9.74, "HSE06-D3(BJ)": 10.18}}], "vibrations_at_its_top": {"method": "r²SCAN+rVV10, harmonic, with imaginary wavenumbers written as negative", "moving_atoms": "C14H21Hf", "zero_point_energy_less_the_reactants_eV": -0.04, "wavenumbers_per_cm": [3256, 3248, 3244, 3226, 3212, 3211, 3209, 3196, 3124, 3114, 3113, 3087, 3080, 3073, 3069, 3057, 3021, 3019, 2991, 2851, 1520, 1519, 1500, 1494, 1490, 1481, 1476, 1451, 1446, 1436, 1433, 1428, 1424, 1413, 1400, 1399, 1379, 1377, 1355, 1263, 1262, 1255, 1254, 1242, 1179, 1135, 1092, 1088, 1068, 1066, 1052, 1050, 1046, 1044, 998, 994, 953, 946, 938, 925, 879, 875, 871, 866, 864, 850, 837, 822, 816, 665, 648, 646, 631, 627, 625, 619, 612, 551, 466, 413, 363, 355, 347, 338, 331, 322, 312, 291, 271, 269, 240, 222, 200, 192, 173, 161, 155, 139, 129, 99, 83, 65, 58, 50, 38, 31, 20, -826]}, "positions_Å": {"the saddle": "Ta72 8.08 3.79 15.90; O82 8.79 4.03 17.55; H99 9.24 3.23 18.30; Hf103 11.56 2.46 18.95; C104 13.16 1.90 17.14; C105 12.95 0.65 17.76; C106 13.99 -0.22 18.38; C107 11.58 0.33 17.57; C108 10.97 1.35 16.80; C109 11.94 2.34 16.55; H110 14.11 2.42 17.10; H111 14.38 -0.91 17.63; H112 13.59 -0.82 19.20; H113 14.82 0.37 18.75; H114 11.10 -0.57 17.95; H115 9.95 1.36 16.48; H116 11.81 3.25 15.99; C117 11.61 4.94 18.73; C118 11.01 4.72 20.00; C119 9.66 5.20 20.44; C120 11.97 4.10 20.82; C121 13.17 3.96 20.08; C122 12.95 4.51 18.80; H123 11.14 5.40 17.87; H124 9.75 6.23 20.82; H125 9.27 4.59 21.25; H126 8.95 5.21 19.62; H127 11.82 3.78 21.84; H128 14.09 3.51 20.43; H129 13.66 4.57 17.98; C130 12.14 1.08 20.63; H131 11.83 0.04 20.47; H132 11.71 1.40 21.59; H133 13.22 1.06 20.77; C134 9.25 2.17 19.29; H135 8.59 2.72 19.96; H136 8.64 1.47 18.72; H137 9.85 1.53 19.97", "the surface after the step": "Ta72 8.02 3.79 15.89; O82 8.58 4.19 17.57; Hf103 10.19 4.26 18.81; C104 12.47 3.41 18.25; C105 12.10 2.71 19.42; C106 12.77 2.76 20.75; C107 11.00 1.88 19.07; C108 10.71 2.07 17.70; C109 11.61 3.03 17.19; H110 13.27 4.14 18.18; H111 13.49 1.94 20.84; H112 12.06 2.66 21.57; H113 13.33 3.69 20.88; H114 10.48 1.22 19.74; H115 9.93 1.57 17.14; H116 11.65 3.41 16.18; C117 9.97 6.68 18.15; C118 9.33 6.58 19.40; C119 7.88 6.83 19.66; C120 10.32 6.23 20.36; C121 11.56 6.11 19.68; C122 11.34 6.39 18.31; H123 9.47 6.89 17.22; H124 7.69 7.89 19.83; H125 7.53 6.30 20.54; H126 7.27 6.51 18.81; H127 10.15 6.07 21.41; H128 12.51 5.86 20.14; H129 12.08 6.36 17.52; C130 9.08 3.51 20.62; H131 8.55 2.59 20.34; H132 8.33 4.23 20.96; H133 9.71 3.27 21.48"}, "notes_on_the_results": {"doubts": ["Hf103–C134 parted between intermediate 1 and the path's end, where no saddle was located, so the saddles given are those of other parts of the step."]}}, {"sort": "scission of its Hf–Me bond", "equation": "Hf(MeCp)₂Me₂ → Hf(MeCp)₂Me* + Me*", "reacting_bonds": {"where_the_product's_search_began": "with the molecule's Hf brought to an OH bonded to one Ta, and its C to a Ta atom bonded to five O, across the bond between those", "bonds_to_form": ["Hf103–O82", "C130–Ta72"], "bonds_to_break": ["Hf103–C130"], "bonds_free_to_break_or_stay": ["O82–Ta72"]}, "outcome": "No path for this step was found, so the barrier is unknown. The search ended thus: “The search hadn't ended after 540 DFT calculations.” The product is the lowest that a separate search with the potential found, relaxed by DFT.", "values": [{"quantity": "reaction energy with all the products on the surface, from the reactants apart", "eV": {"r²SCAN+rVV10": -1.76, "HSE06-D3(BJ)": -1.99, "optB88-vdW": -1.92, "rev-vdW-DF2": -1.5, "ωB97M-V": -1.92}, "agreement": "The slab's 5 methods with dispersion agree on the sign, and span 0.49 eV, or 28% of r²SCAN+rVV10's value."}], "states": [{"state": "the surface after the step", "is": "a minimum", "energy_eV": -1.76, "lengths_Å": {"Hf103–O82": 2.09, "C130–Ta72": 2.17, "Hf103–C130": 4.01, "O82–Ta72": 2.23}, "bonded_neighbours_Å": {"Ta72": "O68 1.90, O66 1.92, O56 1.99, O63 2.06, O82 2.23, C130 2.17", "O82": "H99 0.97, Hf103 2.09, Ta72 2.23", "Hf103": "O82 2.09, 11 C at 2.23 to 2.59", "C130": "H132 1.09, H131 1.09, H133 1.10, Ta72 2.17"}, "bader_charges_e": {"Ta72": 2.91, "O82": -1.28, "Hf103": 2.25, "C130": -0.45, "sum over the atoms from the gas": 0.32}, "gap_eV": {"r²SCAN+rVV10": 3.23, "HSE06-D3(BJ)": 4.0}, "band_edges_from_the_vacuum_eV": {"r²SCAN+rVV10": {"highest_filled": -5.89, "lowest_empty": -2.66}, "HSE06-D3(BJ)": {"highest_filled": -6.31, "lowest_empty": -2.31}}, "dipole_e_Å": 0.54}]}, {"sort": "exchange of its MeCp with the face's O–H", "equation": "O–H* + Hf(MeCp)₂Me₂ → O–Hf(MeCp)Me₂* + MeCpH", "reacting_bonds": {"where_the_path's_search_began": "at an OH bonded to one Ta, with that group's own hydrogen", "bonds_to_form": ["H99–C104", "Hf103–O82"], "bonds_to_break": ["O82–H99"], "bonds_free_to_break_or_stay": ["Hf103–C104", "Hf103–C105", "Hf103–C107", "Hf103–C108", "Hf103–C109"]}, "outcome": "Two saddles were found on the path.", "values": [{"quantity": "barrier, from the bound molecule to the highest saddle", "eV": {"r²SCAN+rVV10": 1.33, "HSE06-D3(BJ)": 1.49, "optB88-vdW": 1.3, "rev-vdW-DF2": 1.25, "ωB97M-V": 1.61}, "agreement": "The slab's 5 methods with dispersion span 0.36 eV, or 27% of r²SCAN+rVV10's value."}, {"quantity": "energy of the highest saddle, from the reactants apart", "eV": {"r²SCAN+rVV10": -0.12, "HSE06-D3(BJ)": -0.21, "optB88-vdW": -0.28, "rev-vdW-DF2": 0.04, "ωB97M-V": 0.07}, "agreement": "The slab's 5 methods with dispersion disagree on the sign, and span 0.35 eV, or 292% of r²SCAN+rVV10's value."}, {"quantity": "reaction energy with all the products on the surface, from the reactants apart", "eV": {"r²SCAN+rVV10": -1.43, "HSE06-D3(BJ)": -1.72, "optB88-vdW": -1.75, "rev-vdW-DF2": -1.27, "ωB97M-V": -1.47}, "agreement": "The slab's 5 methods with dispersion agree on the sign, and span 0.48 eV, or 34% of r²SCAN+rVV10's value."}, {"quantity": "reaction energy with the by-product in the gas, from the reactants apart", "eV": {"r²SCAN+rVV10": -0.73, "HSE06-D3(BJ)": -0.91, "optB88-vdW": -0.93, "rev-vdW-DF2": -0.7, "ωB97M-V": -0.71}, "agreement": "The slab's 5 methods with dispersion agree on the sign, and span 0.23 eV, or 32% of r²SCAN+rVV10's value."}, {"quantity": "desorption energy of the by-product, which includes the surface's relaxation afterwards, with no barrier searched for", "eV": {"r²SCAN+rVV10": 0.7, "HSE06-D3(BJ)": 0.81, "optB88-vdW": 0.82, "rev-vdW-DF2": 0.57, "ωB97M-V": 0.76}, "agreement": "The slab's 5 methods with dispersion agree on the sign, and span 0.25 eV, or 36% of r²SCAN+rVV10's value."}], "notes": ["Where two minima follow each other on the path, the saddle between them wasn't located. They can differ in conformation or in bonding."], "states": [{"state": "saddle 2", "is": "a saddle", "energy_eV": -0.12, "lengths_Å": {"H99–C104": 1.42, "Hf103–O82": 2.25, "O82–H99": 1.21, "Hf103–C104": 3.63, "Hf103–C105": 3.45, "Hf103–C107": 2.75, "Hf103–C108": 2.53, "Hf103–C109": 3.19}, "angles_deg": {"O82–H99–C104": 169, "Hf103–C104–H99": 43, "H99–O82–Hf103": 102, "C104–Hf103–O82": 46, "C105–Hf103–O82": 56, "C107–Hf103–O82": 78, "C108–Hf103–O82": 84, "C109–Hf103–O82": 62}, "imaginary_wavenumber_per_cm": 800, "bonded_neighbours_Å": {"O82": "H99 1.21, Ta72 1.89, Hf103 2.25", "H99": "O82 1.21", "Hf103": "9 C at 2.22 to 2.75, O82 2.25", "C104": "H110 1.08, C109 1.43, C105 1.44", "C105": "C107 1.39, C104 1.44, C106 1.49", "C107": "H114 1.08, C105 1.39, C108 1.44, Hf103 2.75", "C108": "H115 1.08, C109 1.40, C107 1.44, Hf103 2.53", "C109": "H116 1.08, C108 1.40, C104 1.43"}, "bader_charges_e": {"O82": -1.23, "H99": 0.47, "Hf103": 2.29, "C104": -0.2, "C105": -0.03, "C107": -0.16, "C108": -0.24, "C109": -0.06}, "gap_eV": {"r²SCAN+rVV10": 2.54, "HSE06-D3(BJ)": 3.26}, "dipole_e_Å": 0.32}, {"state": "the path's end", "is": "a minimum", "energy_eV": -1.43, "lengths_Å": {"H99–C104": 1.1, "Hf103–O82": 1.98, "O82–H99": 3.95, "Hf103–C104": 5.69, "Hf103–C105": 5.94, "Hf103–C107": 5.13, "Hf103–C108": 5.69, "Hf103–C109": 4.82}, "bonded_neighbours_Å": {"O82": "Ta72 1.86, Hf103 1.98", "H99": "C104 1.10", "Hf103": "O82 1.98, C130 2.19, C134 2.20, C121 2.47, C122 2.48, C120 2.51, C117 2.54, C118 2.58", "C104": "H110 1.09, H99 1.10, C109 1.49, C105 1.50", "C105": "C107 1.35, C106 1.49, C104 1.50", "C107": "H114 1.08, C105 1.35, C108 1.46", "C108": "H115 1.08, C109 1.35, C107 1.46", "C109": "H116 1.08, C108 1.35, C104 1.49"}, "bader_charges_e": {"O82": -1.23, "H99": 0.04, "Hf103": 2.32, "C104": 0.01, "C105": -0.04, "C107": -0.06, "C108": -0.04, "C109": -0.05}, "gap_eV": {"r²SCAN+rVV10": 2.29, "HSE06-D3(BJ)": 3.06}, "dipole_e_Å": 0.47}, {"state": "the surface after the step", "is": "a minimum", "lengths_Å": {"Hf103–O82": 1.98}, "bonded_neighbours_Å": {"O82": "Ta72 1.86, Hf103 1.98", "Hf103": "O82 1.98, C130 2.19, C134 2.20, C121 2.48, C122 2.48, C120 2.51, C117 2.53, C118 2.57"}, "bader_charges_e": {"O82": -1.23, "Hf103": 2.33}, "gap_eV": {"r²SCAN+rVV10": 3.6, "HSE06-D3(BJ)": 4.48}, "band_edges_from_the_vacuum_eV": {"r²SCAN+rVV10": {"highest_filled": -6.27, "lowest_empty": -2.67}, "HSE06-D3(BJ)": {"highest_filled": -6.82, "lowest_empty": -2.34}}, "dipole_e_Å": 0.51}]}], "rates": {"about": "Rates are by transition-state theory, from each named method's energies on r²SCAN+rVV10's structures, with a value for each temperature. The spread is the range of the methods' logarithms. rev-vdW-DF2 and optB88-vdW are close kin, so their agreement shows little. Gases are ideal, with their translation, rigid rotation, symmetry number and spin. Calculated vibrations are r²SCAN+rVV10's harmonic ones, of the whole molecule and of the surface's light atoms that it engages. A small imaginary one counts as real, and any under 50 cm⁻¹ is raised to that. Estimated vibrations come from a rule of ours, which turns a gas's rigid motions into soft vibrations and is fitted to calculated ones, so their prefactors are only typical ones. On 919 calculated states, most of them outside that fit, it misses the free energy's thermal part by 12% on average (about 13-fold in a rate at 280 °C), and by far more with bulky ligands, so it's shifted to match a like calculated state where there is one. Every site is taken to cover 0.2 nm², to match the calculated one, to ignore its neighbours and to trap each molecule that strikes it while it's empty. Desorption follows from that by detailed balance. “At once” marks a constant over kT/h, about 10¹³ s⁻¹, where this theory fails and no spread is given. A reaction's rate is how fast an unreacted site is converted for good, if that were its only reaction. A product can fall back until its by-product leaves, or until a further step uses it up, which is assumed to take a second. Only the time that a site spends unreacted is counted, so a rate can exceed that step's. The rate includes the wait for a molecule, so it can't exceed the collisions, and methods that all reach that limit may still differ on the barrier. Tunnelling, other conformers and a weakly bound molecule's free gliding are left out, so the spread isn't the whole error. These are single steps on an ideal face, and not rates of growth.", "celsius": [150, 250, 350, 450], "gas_pressure_Pa": 10, "log10_collisions_with_a_site_per_second": [4.1, 4.1, 4.0, 4.0], "the_whole_molecule": {"vibrations": "calculated", "entropy_of_adsorption_J_per_mol_K_at_250_C_and_1_bar": -201, "desorption": {"log10_prefactor_per_second_at_250_C": 18.4, "arrhenius_activation_energy_eV_at_250_C": {"r²SCAN+rVV10": 1.32, "rev-vdW-DF2": 1.08, "optB88-vdW": 1.46, "HSE06-D3(BJ)": 1.56, "ωB97M-V": 1.41}, "log10_rate_constant_per_second": {"r²SCAN+rVV10": [2.6, 5.7, 7.7, 9.1], "rev-vdW-DF2": [5.5, 8.0, 9.6, 10.8], "optB88-vdW": [1.0, 4.3, 6.6, 8.2], "HSE06-D3(BJ)": [-0.2, 3.3, 5.7, 7.4], "ωB97M-V": [1.5, 4.8, 6.9, 8.5], "spread": [5.7, 4.7, 3.9, 3.4]}}, "log10_share_of_sites_taken_if_it_did_not_react": {"r²SCAN+rVV10": [0.0, -1.6, -3.6, -5.1], "rev-vdW-DF2": [-1.4, -3.9, -5.6, -6.8], "optB88-vdW": [0.0, -0.5, -2.5, -4.2], "HSE06-D3(BJ)": [0.0, -0.1, -1.7, -3.4], "ωB97M-V": [0.0, -0.8, -2.9, -4.5], "spread": [1.4, 3.8, 3.9, 3.4]}}, "reactions": [{"equation": "O–H* + Hf(MeCp)₂Me₂ → O–Hf(MeCp)₂Me* + CH₄", "vibrations": "calculated", "over_its_transition_state_from_the_bound_molecule": {"log10_prefactor_per_second_at_250_C": 12.1, "arrhenius_activation_energy_eV_at_250_C": {"r²SCAN+rVV10": 0.29, "rev-vdW-DF2": 0.24, "optB88-vdW": 0.29, "HSE06-D3(BJ)": 0.35, "ωB97M-V": 0.44}, "log10_rate_constant_per_second": {"r²SCAN+rVV10": [8.6, 9.3, 9.7, 10.0], "rev-vdW-DF2": [9.3, 9.8, 10.2, 10.4], "optB88-vdW": [8.6, 9.3, 9.7, 10.1], "HSE06-D3(BJ)": [7.9, 8.7, 9.3, 9.6], "ωB97M-V": [6.9, 7.9, 8.5, 9.0], "spread": [2.4, 1.9, 1.7, 1.4]}}, "log10_reverse_rate_constant_per_second": {"r²SCAN+rVV10": [-14.6, -9.9, -6.7, -4.4], "rev-vdW-DF2": [-14.1, -9.5, -6.4, -4.2], "optB88-vdW": [-15.0, -10.2, -7.0, -4.7], "HSE06-D3(BJ)": [-15.0, -10.3, -7.1, -4.7], "ωB97M-V": [-16.1, -11.1, -7.7, -5.3], "spread": [2.0, 1.6, 1.3, 1.1]}, "desorption_of_its_by_product": {"log10_prefactor_per_second_at_250_C": 13.2, "arrhenius_activation_energy_eV_at_250_C": {"r²SCAN+rVV10": 0.15, "rev-vdW-DF2": 0.11, "optB88-vdW": 0.21, "HSE06-D3(BJ)": 0.17, "ωB97M-V": 0.16}, "log10_rate_constant_per_second": {"r²SCAN+rVV10": [11.4, 11.8, 12.0, 12.1], "rev-vdW-DF2": [11.8, 12.1, 12.3, 12.4], "optB88-vdW": [10.7, 11.2, 11.5, 11.7], "HSE06-D3(BJ)": [11.2, 11.6, 11.8, 12.0], "ωB97M-V": [11.2, 11.6, 11.9, 12.0], "spread": [1.1, 0.9, 0.8, 0.7]}}, "log10_chance_that_a_colliding_molecule_reacts_before_it_leaves": {"r²SCAN+rVV10": [0.0, 0.0, 0.0, -0.1], "rev-vdW-DF2": [0.0, 0.0, -0.1, -0.5], "optB88-vdW": [0.0, 0.0, 0.0, 0.0], "HSE06-D3(BJ)": [0.0, 0.0, 0.0, 0.0], "ωB97M-V": [0.0, 0.0, 0.0, -0.1], "spread": [0.0, 0.0, 0.1, 0.5]}, "log10_rate_per_site_per_second_if_it_were_the_only_reaction": {"r²SCAN+rVV10": [4.1, 4.1, 4.0, 4.0], "rev-vdW-DF2": [4.1, 4.1, 3.9, 3.5], "optB88-vdW": [4.1, 4.1, 4.0, 4.0], "HSE06-D3(BJ)": [4.1, 4.1, 4.0, 4.0], "ωB97M-V": [4.1, 4.1, 4.0, 3.9], "spread": [0.0, 0.0, 0.1, 0.5]}}, {"equation": "Hf(MeCp)₂Me₂ → Hf(MeCp)₂Me* + Me*", "note": "No path was found, so it has no rate."}, {"equation": "O–H* + Hf(MeCp)₂Me₂ → O–Hf(MeCp)Me₂* + MeCpH", "vibrations": "calculated and estimated", "over_its_transition_state_from_the_bound_molecule": {"log10_prefactor_per_second_at_250_C": 12.1, "log10_rate_constant_per_second": {"r²SCAN+rVV10": [-2.4, 0.4, 2.2, 3.6], "rev-vdW-DF2": [-1.5, 1.1, 2.8, 4.1], "optB88-vdW": [-2.1, 0.6, 2.4, 3.8], "HSE06-D3(BJ)": [-4.3, -1.2, 0.9, 2.5], "ωB97M-V": [-5.8, -2.4, -0.1, 1.6], "spread": [4.3, 3.5, 2.9, 2.5]}}, "log10_rate_per_site_per_second_if_it_were_the_only_reaction": {"r²SCAN+rVV10": [-2.4, -1.2, -1.4, -1.5], "rev-vdW-DF2": [-2.9, -2.8, -2.7, -2.7], "optB88-vdW": [-2.1, 0.1, -0.1, -0.4], "HSE06-D3(BJ)": [-4.3, -1.3, -0.8, -0.9], "ωB97M-V": [-5.8, -3.2, -3.0, -2.9], "spread": [3.7, 3.3, 2.9, 2.5]}}]}, "run_times": ["placing of the adsorbate's starts, by geometry alone: 7 s on 4 vCPUs (Intel Xeon).", "relaxations with a learned potential, and not DFT, 2 runs (137 atoms): 2 to 65 s each on one shared H100.", "anneals by molecular dynamics, and relaxations with a learned potential, and not DFT, 4 runs (123 to 137 atoms): 15 to 72 s each on one shared H100.", "search for poses with the learned potential PET-MAD-S 1.6.0 and D3 (137 atoms): 2,015 s on 16 vCPUs (Intel Xeon).", "r²SCAN+rVV10 relaxation, with the learned potential PET-MAD choosing the steps, 17 runs (102 to 137 atoms): 50 to 501 s each on 16 vCPUs (AMD EPYC, Intel Xeon).", "r²SCAN+rVV10 single point, with a search for lower electronic states, 23 runs (102 to 137 atoms): 92 to 1,824 s each on 16 vCPUs (AMD EPYC, Intel Xeon).", "r²SCAN+rVV10 relaxation of a molecule in the DFT code, with the learned potential PET-MAD choosing the steps (35 atoms): 57 s on 16 vCPUs (AMD EPYC).", "r²SCAN+rVV10 single point of a molecule in the DFT code, with a search for lower electronic states (35 atoms): 74 s on 16 vCPUs (AMD EPYC).", "search for the step's paths with the learned potential PET-MAD and D3(BJ), 3 runs (137 atoms): 4,929 to 5,695 s each on 32 vCPUs (AMD EPYC).", "first guesses at the step's saddles with the learned potential PET-MAD and D3(BJ), 3 runs (137 atoms): 413 to 450 s each on 16 vCPUs (AMD EPYC, Intel Xeon).", "searches for saddles and their ends with a learned potential, and not DFT, 9 runs (137 atoms): 54 to 571 s each on one shared H100.", "turning groups about their bonds, with no energies, 3 runs: 2 to 6 s each on 4 vCPUs (Intel Xeon).", "checks of the proposed structures with the learned potential PET-MAD and D3(BJ), 3 runs (137 atoms): 213 to 2,724 s each on 8 vCPUs (AMD EPYC).", "r²SCAN+rVV10 search for saddles and their ends in the DFT code, with the learned potential PET-MAD choosing the steps, 3 runs (137 atoms): 1,051 to 17,983 s each on 32 vCPUs (AMD EPYC, Intel Xeon).", "r²SCAN+rVV10 relaxation of a molecule in the DFT code, with the learned potential PET-MAD choosing the steps, 2 runs (5 to 14 atoms): 29 to 37 s each on 8 vCPUs (Intel Xeon).", "r²SCAN+rVV10 single point of a molecule in the DFT code, with a search for lower electronic states, 2 runs (5 to 14 atoms): 28 to 145 s each on 8 vCPUs (Intel Xeon).", "rev-vdW-DF2 single point of a molecule in the DFT code, with a search for lower electronic states (35 atoms): 54 s on 16 vCPUs (AMD EPYC).", "optB88-vdW single point of a molecule in the DFT code, with a search for lower electronic states (35 atoms): 38 s on 16 vCPUs (AMD EPYC).", "HSE06-D3(BJ) single point of a molecule in the DFT code, with a search for lower electronic states (35 atoms): 10 s on one H200.", "ωB97M-V single point of a molecule in the DFT code, with a search for lower electronic states (35 atoms): 29 s on one H200.", "rev-vdW-DF2 single point of a molecule in the DFT code, with a search for lower electronic states, 2 runs (5 to 14 atoms): 30 to 59 s each on 8 vCPUs (AMD EPYC, Intel Xeon).", "optB88-vdW single point of a molecule in the DFT code, with a search for lower electronic states, 2 runs (5 to 14 atoms): 16 to 30 s each on 8 vCPUs (AMD EPYC, Intel Xeon).", "HSE06-D3(BJ) single point of a molecule in the DFT code, with a search for lower electronic states, 2 runs (5 to 14 atoms): 38 to 66 s each on 8 vCPUs (AMD EPYC, Intel Xeon).", "ωB97M-V single point of a molecule in the DFT code, with a search for lower electronic states, 2 runs (5 to 14 atoms): 76 to 151 s each on 8 vCPUs (AMD EPYC, Intel Xeon).", "rev-vdW-DF2 single point, with a search for lower electronic states, 4 runs (102 to 137 atoms): 52 to 172 s each on 16 vCPUs (AMD EPYC, Intel Xeon).", "optB88-vdW single point, with a search for lower electronic states, 4 runs (102 to 137 atoms): 66 to 218 s each on 16 vCPUs (AMD EPYC, Intel Xeon).", "HSE06-D3(BJ) single point, with a search for lower electronic states (102 atoms): 20 s on one H200.", "ωB97M-V single point, with a search for lower electronic states (102 atoms): 54 s on one H200.", "rev-vdW-DF2 single points on 5 structures in the DFT code, with a search for lower electronic states, 2 runs (137 atoms): 501 to 1,093 s each on 16 vCPUs (Intel Xeon).", "optB88-vdW single points on 5 structures in the DFT code, with a search for lower electronic states, 2 runs (137 atoms): 381 to 572 s each on 16 vCPUs (AMD EPYC, Intel Xeon).", "HSE06-D3(BJ) single points on 5 structures in the DFT code, with a search for lower electronic states, 2 runs (137 atoms): 2,205 to 2,371 s each on 16 vCPUs (AMD EPYC).", "ωB97M-V single points on 5 structures in the DFT code, with a search for lower electronic states (137 atoms): 10,033 s on 16 vCPUs (AMD EPYC).", "search for the lowest product with the learned potential PET-MAD and D3(BJ) (137 atoms): 899 s on 16 vCPUs (Intel Xeon).", "r²SCAN+rVV10 search near a path's top in the DFT code, with the learned potential PET-MAD choosing the steps, 2 runs (137 atoms): 176 to 367 s each on 16 vCPUs (AMD EPYC).", "HSE06-D3(BJ) single point, with a search for lower electronic states, 3 runs (137 atoms): 1,105 to 1,270 s each on 16 vCPUs (Intel Xeon).", "a run of the DFT code that needed more memory, 2 runs (123 to 137 atoms): 640 to 1,559 s each on 16 vCPUs (AMD EPYC, Intel Xeon).", "ωB97M-V single point, with a search for lower electronic states (137 atoms): 1,521 s on 32 vCPUs (Intel Xeon).", "ωB97M-V single point, with a search for lower electronic states, 2 runs (137 atoms): 2,232 to 5,416 s each on 16 vCPUs (AMD EPYC, Intel Xeon).", "r²SCAN+rVV10 search for saddles and their ends in the DFT code, with the learned potential PET-MAD choosing the steps, 2 runs (137 atoms): 1,846 to 1,847 s each on 16 vCPUs (AMD EPYC).", "ωB97M-V single points on 5 structures in the DFT code, with a search for lower electronic states (137 atoms): 12,490 s on 32 vCPUs (Intel Xeon).", "r²SCAN+rVV10 force constants by finite differences in the DFT code, 22 runs (35 to 137 atoms): 138 to 3,994 s each on 16 vCPUs (AMD EPYC, Intel Xeon).", "r²SCAN+rVV10 force constants by finite differences in the DFT code (5 atoms): 80 s on 8 vCPUs (AMD EPYC)."]}